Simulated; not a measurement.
{"property": "capture of carriers at a defect's level", "host": "β-Ga₂O₃", "formula": "Ga2O3", "space_group": "C2/m", "defect": "Be on a site of Ga next to In on a site of Ga", "symbol": "Be_Ga–In_Ga", "level": "(0/-1)", "lies_on": "site 1 of Ga's 2 kinds (4 O at a mean 1.84 Å in the crystal) and site 2 of Ga's 2 kinds (6 O at a mean 2.00 Å in the crystal)", "series": ["Capture at the levels of Be_Ga–In_Ga in β-Ga₂O₃", "Capture at the (0/-1) level of Be_Ga in β-Ga₂O₃, alone and with a neighbouring defect", "Capture at the (0/-1) level of In_Ga in β-Ga₂O₃, alone and with a neighbouring defect"], "method": "Every value is calculated by DFT, and not measured, in our plane-wave PAW DFT code. Each is under its method's name: the screened hybrid HSE06; DD-r²SCAN, which is r²SCAN with a share of 1/ε∞ = 0.265 of unscreened exact exchange; the middle-range hybrid HISS; or plain r²SCAN, whose gap is too narrow. The cell has 170 sites, on r²SCAN's lattice, with one mean-value k-point and smooth cutoffs centred on 510 eV (HSE06 and HISS) and 540 eV (DD-r²SCAN and r²SCAN). Each charge's start came from a search of many sites, shapes and spins in r²SCAN and HSE06, on an earlier build. HSE06 relaxed those starts. To find two states that a downhill path joins, one charge's structure is then given the other charge and relaxed. Each method relaxed both states at those spins, and followed each along the line through the minima, with closed shells kept unpolarised. Lower electronic states were searched for at both minima's structures, and not at the other points. The points take a looser SCF tolerance than the default, which moved a test's energy by under 0.2 meV. Where the carrier leaves its orbital on the defect, the difference of the two curves is extended as a straight line. Levels have Kumagai and Oba's correction (Phys. Rev. B 89, 195205), and count from that method's own band edges. The ions beyond the cell are added, as a second vibration that a point charge displaces, to the relaxation energies, Huang–Rhys factors, light, barriers and cross-sections. Cross-sections follow Alkauskas, Yan and Van de Walle (Phys. Rev. B 90, 075202), on each method's anharmonic curves. All take HSE06's electron–phonon coupling with the bands within 26 meV of the edge, uncorrected for the cell's charge, and a point charge's Sommerfeld factor at HSE06's harmonic mean mass. That analysis is by our own code. There is no spin–orbit coupling, dispersion term, vibrational entropy or narrowing of the gap by vibrations.", "lab_check": {"result": "This kind missed most of the marks that were set before it was compared with measurements. Only its levels passed. The figures are HSE06's, mostly for Si, Ge and GaN, and no gate oxide or silicon nitride was checked.", "levels": "Passed in HSE06 and DD-r²SCAN, and missed in the other two. 55 of 57 were found, and missed by 0.13 eV on average (10% of the gap), and by up to 0.67. DD-r²SCAN's missed by 0.13, HISS's by 0.18 and r²SCAN's by 0.28. Differences within a host missed by 0.14 eV, which is 90% of their mean size, though those over 0.2 eV had the right sign in 93% of pairs. The only three in oxides (Ga₂O₃ and ZnO) were all about 0.4 eV too shallow (34 to 71% of their depth). HSE06's gaps of GaN and AlN are 8% too narrow, and the other hybrids' 5 to 16% too wide. Oxides' gaps may be further off.", "relaxation_energies": "Missed. 20 were too large by 0.17 eV on average (53% of the measured mean), as an offset and not a factor, and the other hybrids' were larger still. In GaN about 0.07 eV of that comes from how the measured ones are defined. Changes within a host were good to 28%, and those over 0.1 eV had the right sign in 96% of pairs. Ten phonon energies were 37% too low, largely as they leave out the ions beyond the cell.", "light": "Missed. All 16 energies were too low, by 0.45 eV on average (17%; DD-r²SCAN's missed by 12% and HISS's by 11%) and by up to 1.3 in ZnO, though changes over 0.2 eV within a host all had the right sign. Ten widths in GaN were within 11% on average, but their order was unreliable.", "cross_sections": "Missed badly. 30 of 44 got a value. The 16 that release under three times their relaxation energy were off by a median factor of 10, and by up to 10⁵. The other 14 were off by a median factor of about 6,000, and by up to 10¹⁰ or more, nearly all too low, as were all 7 at attractive centres.", "barriers": "Missed. The cross-sections' own had a value for only 11, which missed by 0.02 eV on average, or as much as their size. Of the 16 classical barriers on the curves, 8 were under 0.1 eV, and the rest were 0.12 to 2.3 eV. So a high barrier or a small cross-section here doesn't show that the real capture is slow."}, "known_error": "A random sample, of 69 levels of 25 defects, was repeated in HSE06 in a cell about twice as large, at one k-point. In gaps over 2 eV the levels moved by 0.3% of the gap on average, the relaxation energies by 1.5% of their mean and the barriers by 5% of theirs. In narrower gaps those were 1.3%, 7% and 27%, the last mostly in a few cases. Cross-sections typically moved under twofold, but at worst by over 10⁵ (in Ge). By the later, fuller set of those repeats, about one in nine distances between the minima, and one in seven Huang–Rhys factors, moved by 10% or more. Searching 26 crossings in all coordinates changed their barriers by about 20% of their mean, and lowered 5 by over 0.1 eV. In a small cell, VASP's HSE06 repeated 172 sums of the two relaxation energies to 0.3% of their mean in the wider gaps, and to 0.5% in the narrower. In one more it ended in another electronic state, and was 55% higher. A barrier that rests on an extended curve is rough. Searching 61 defects again, with three times the random moves, found a lower state at 7 of their 183 stable charges (4%).", "definitions": "Q is the mass-weighted distance along the straight line from the higher charge's minimum (x = 0) to the lower's (x = 1). A charge's relaxation energy is its energy at the other's structure above its own minimum. Its phonon energy is from the cell's curvature along Q about that minimum, and its Huang–Rhys factor counts the phonons in its relaxation. A barrier on the curves is the least classical energy at which the two states meet, with the carrier at its band's edge. Tunnelling or a crossing off the line can make a real activation energy far lower, and a repulsive centre's field adds to it. Marcus's is (released − λ)²/4λ, for the mean relaxation energy λ, where the two are within twofold. A capture is inverted if it releases more than the final charge's relaxation energy. Light's energies are vertical ones, between the level and that band's edge. They're given where they lie in the gap and both charges keep the carrier on the defect, and don't show that it glows. A width is at half height, for a Gaussian. It takes one vibration along the line for all those in the cell, and so is narrower than they would give wherever soft and stiff ones both take part. A cross-section is for direct capture by many phonons alone, into one final structure, and is the coefficient over √(3kT/m), with the density-of-states mass. It leaves out capture through excited or hydrogen-like states, other vibrations, Auger capture and light, so a real one can be far larger. The carrier is taken to be in its band, though many oxides trap holes by themselves. A host's atom between the sites, with an empty site beside it, has sometimes just swung aside by about 1 Å, with its bonds whole. A small v is a vacancy.", "notes_with_values_in_HSE06_unless_they_name_another_method": ["In this host HSE06 traps a hole with no defect, about 0.24 eV from its band's edge. So a defect binds one only by as much as its level is deeper than that.", "Some of these results are doubtful; see the notes after them."], "band_gap_eV": {"HSE06": 4.21, "DD-r²SCAN": 5.54, "HISS": 5.39, "r²SCAN": 3.02}, "level_above_valence_band_eV": {"HSE06": 1.17, "DD-r²SCAN": 1.98, "HISS": 1.82, "r²SCAN": 0.42}, "distance_between_the_minima_u½Å": {"HSE06": 2.53, "DD-r²SCAN": 2.68, "HISS": 2.78, "r²SCAN": 1.74}, "longest_move_of_an_atom_Å": {"HSE06": 0.27, "DD-r²SCAN": 0.31, "HISS": 0.31, "r²SCAN": 0.19}, "part_of_each_relaxation_energy_from_ions_beyond_the_cell_eV": 0.3, "states": [{"charge": 0, "net_spin_μB": 1, "structure_in_HSE06": "One Be lies on a 4-fold site of Ga, with 4 O at 1.61 to 1.85 Å. One In lies on a 6-fold site of Ga, with 6 O at 2.06 to 2.22 Å. Those two atoms are 3.53 Å apart.", "relaxation_is_a_rough_one_from_an_extended_curve_in": "r²SCAN", "relaxation_energy_eV": {"HSE06": 1.09, "DD-r²SCAN": 1.44, "HISS": 1.55, "r²SCAN": 0.66}, "phonon_energy_meV": {"HSE06": 36, "DD-r²SCAN": 37, "HISS": 36, "r²SCAN": 32}, "Huang_Rhys_factor": {"HSE06": 26.0, "DD-r²SCAN": 35.0, "HISS": 38.0, "r²SCAN": 15.0}}, {"charge": -1, "net_spin_μB": 0, "structure_in_HSE06": "One Be lies on a 4-fold site of Ga, with 4 O at 1.64 to 1.81 Å. One In lies on a 6-fold site of Ga, with 6 O at 2.07 to 2.27 Å. Those two atoms are 3.20 Å apart.", "relaxation_energy_eV": {"HSE06": 1.44, "DD-r²SCAN": 1.57, "HISS": 1.64, "r²SCAN": 0.97}, "phonon_energy_meV": {"HSE06": 41, "DD-r²SCAN": 42, "HISS": 41, "r²SCAN": 44}, "Huang_Rhys_factor": {"HSE06": 31.0, "DD-r²SCAN": 34.0, "HISS": 36.0, "r²SCAN": 19.0}}], "electron_capture": {"reaction": "Be_Ga–In_Ga(0) + e⁻ → Be_Ga–In_Ga(-1)", "centre": "neutral", "energy_released_eV": {"HSE06": 3.04, "DD-r²SCAN": 3.56, "HISS": 3.57, "r²SCAN": 2.6}, "Marcus's_barrier_eV": {"HSE06": 0.62, "DD-r²SCAN": 0.7, "HISS": 0.61, "r²SCAN": 0.99}, "emitted_light_eV": {"HSE06": 1.6, "DD-r²SCAN": 1.98, "HISS": 1.93, "r²SCAN": 1.64}, "its_width_at_0_K_eV": {"HSE06": 0.61, "DD-r²SCAN": 0.62, "HISS": 0.62, "r²SCAN": 0.58}, "absorbed_light_that_frees_the_carrier_eV": {"HSE06": 4.12, "DD-r²SCAN": 4.99, "HISS": 5.12}, "direct_multiphonon_cross_section_at_300_K_cm²": {"HSE06": 1.1e-21, "DD-r²SCAN": 7.9e-24, "HISS": 2.2e-23, "r²SCAN": 4.2e-22}, "its_range_among_the_hybrids_in_decades": 2.1, "in_HSE06": {"coupling_eV_per_u½Å": 0.0091, "coupling_taken_at": "Be_Ga–In_Ga(0)", "Sommerfeld_factor_at_300_K": 1.0, "coefficient_at_300_K_cm³_per_s": 2.5e-14, "cross_section_cm²": {"150 K": 1.2e-22, "450 K": 8.9e-21}, "its_activation_energy_near_300_K_eV": 0.12}}, "hole_capture": {"reaction": "Be_Ga–In_Ga(-1) + h⁺ → Be_Ga–In_Ga(0)", "centre": "attractive", "energy_released_eV": {"HSE06": 1.17, "DD-r²SCAN": 1.98, "HISS": 1.82, "r²SCAN": 0.42}, "barrier_rests_on_an_extended_curve_in": "HSE06, DD-r²SCAN, HISS and r²SCAN", "barrier_on_the_curves_eV": {"HSE06": 0.0, "DD-r²SCAN": 0.08, "HISS": 0.01, "r²SCAN": 0.02}, "Marcus's_barrier_eV": {"HSE06": 0.0, "DD-r²SCAN": 0.04, "HISS": 0.01, "r²SCAN": 0.05}, "emitted_light_eV": {"HSE06": 0.08, "DD-r²SCAN": 0.55, "HISS": 0.27}, "absorbed_light_that_frees_the_carrier_eV": {"HSE06": 2.61, "DD-r²SCAN": 3.56, "HISS": 3.46, "r²SCAN": 1.38}, "doubts_on_the_cross_section": "A value over 1.1e-14 cm² passes what s-wave scattering allows at 300 K, so it only shows that the capture is very fast.", "direct_multiphonon_cross_section_at_300_K_cm²": {"HSE06": 1.2e-12, "DD-r²SCAN": 2.1e-13, "HISS": 9.4e-13, "r²SCAN": 3.1e-13}, "its_range_among_the_hybrids_in_decades": 0.8, "in_HSE06": {"coupling_eV_per_u½Å": 0.039, "coupling_taken_at": "Be_Ga–In_Ga(0)", "Sommerfeld_factor_at_300_K": 28.0, "coefficient_at_300_K_cm³_per_s": 7.5e-06, "cross_section_cm²": {"150 K": 2.8e-12, "450 K": 7.3e-13}, "its_activation_energy_near_300_K_eV": -0.03}}, "agreement_between_methods": {"the_level_lies": {"in the gap's lower half": "HSE06, DD-r²SCAN, HISS and r²SCAN"}, "the_lower_barrier_on_the_curves_is": {"the hole's": "HSE06, DD-r²SCAN, HISS and r²SCAN"}, "the_electron's_capture_is": {"inverted": "HSE06, DD-r²SCAN, HISS and r²SCAN"}, "the_hole's_capture_is": {"inverted": "HSE06, DD-r²SCAN and HISS", "not inverted": "r²SCAN"}, "range_of_λ_among_the_hybrids_as_percent_of_its_mean": 23}, "atoms_in_HSE06": {"orbital_that_takes_the_carrier": "By Löwdin's projections at x = 0.5 and one k-point, which can make like atoms differ, it has 73% on O4 (mostly p) and 8% on O1 (mostly p), and 1% on the half of the atoms that is furthest from the defect.", "bonds_and_near_distances_that_change_most_Å_from_0_to_-1": ["O4–Be1 1.849 → 1.649", "O4–Ga1 2.100 → 1.904", "Ga1–O11 1.993 → 2.156", "O3–Be1 1.651 → 1.813", "O4–In1 2.221 → 2.072", "O9–In1 2.193 → 2.271"], "columns": "atom | place at x = 0, in Å from the defect's middle | move to x = 1, in Å | moments at x = 0 and 1, in μB | Bader charges likewise", "nearest_atoms": ["Be1 | 0.08 0.77 1.58 | 0.00 0.03 -0.27 | 0.01 0.00 | 1.76 1.76", "In1 | -0.08 -0.77 -1.58 | -0.04 0.05 0.09 | 0.01 0.00 | 2.01 2.00", "O1 | 0.95 2.12 1.62 | 0.02 0.03 -0.01 | 0.05 0.00 | -1.42 -1.44", "O2 | 0.93 -0.61 1.57 | 0.01 -0.01 -0.03 | 0.02 0.00 | -1.44 -1.43", "O3 | -1.24 0.75 2.58 | -0.01 0.00 -0.04 | 0.00 0.00 | -1.46 -1.43", "O4 | -0.38 0.94 -0.20 | -0.04 -0.03 -0.05 | 0.83 0.00 | -0.83 -1.44", "O5 | 1.95 -0.76 -1.24 | 0.01 -0.01 -0.04 | 0.00 0.00 | -1.33 -1.34", "O6 | -0.47 -2.41 -0.39 | -0.02 -0.02 0.01 | 0.00 0.00 | -1.33 -1.33", "O7 | -2.08 -0.73 -2.33 | -0.01 -0.03 -0.03 | 0.00 0.00 | -1.34 -1.35", "O8 | 0.06 0.86 -3.03 | -0.01 -0.01 -0.01 | 0.00 0.00 | -1.34 -1.34", "O9 | 0.05 -2.37 -3.08 | -0.01 0.01 0.02 | 0.00 0.00 | -1.34 -1.34", "Ga1 | -0.08 2.39 -1.69 | -0.03 -0.10 0.16 | 0.01 0.00 | 2.04 2.04", "O10 | 0.43 2.28 4.37 | -0.01 0.00 -0.01 | 0.00 0.00 | -1.34 -1.34", "O11 | 0.06 3.83 -3.06 | 0.00 0.00 0.03 | 0.00 0.00 | -1.35 -1.35"]}, "curves_in_HSE06": {"columns": "x | Q in u½Å | the cell's energy in eV above its own minimum, of Be_Ga–In_Ga(0) | of Be_Ga–In_Ga(-1). Brackets mark a point that the curve leaves out, as one charge's electrons are changing their state there or before it, and a dash one that wasn't obtained.", "points": ["-1.61 | -4.08 | 2.609 | 6.737", "-1.19 | -3.01 | 1.404 | 4.886", "-0.78 | -1.98 | 0.602 | 3.346", "-0.38 | -0.97 | 0.143 | 2.093", "0.00 | 0.00 | 0.000 | 1.144", "0.25 | 0.63 | 0.060 | 0.664", "0.50 | 1.27 | 0.236 | 0.305", "0.75 | 1.90 | 0.506 | 0.079", "1.00 | 2.53 | (0.789) | 0.000", "1.34 | 3.39 | (1.109) | 0.156", "1.65 | 4.19 | – | 0.620", "1.96 | 4.97 | – | 1.422", "2.27 | 5.75 | – | 2.627"]}, "host_crystal": {"primitive_cell_Å": ["0.0000 3.0398 0.0000", "-1.3888 0.0000 5.6410", "6.1283 -1.5199 0.0022"], "supercell_matrix": [[-2, -2, -1], [-4, 1, 0], [1, -1, -2]], "nearest_image_Å": 12.6, "means_over_directions_in_r²SCAN": {"optical_permittivity": 3.78, "static_permittivity": 11.0, "mean_longitudinal_optical_phonon_meV": 80}, "masses_of_one_band_and_valley_in_HSE06": {"electron": {"density_of_states": 0.27, "harmonic_mean": 0.27}, "hole": {"density_of_states": 3.7, "harmonic_mean": 3.6}}}, "notes_on_the_results": {"notes_with_values_in_HSE06_unless_they_name_another_method": ["In HSE06 the carrier changes its orbital on the defect between the minima. The curves keep to one orbital, so barriers beyond that change are less sure."]}, "run_times": ["HSE06 relaxation and search for lower electronic states in our DFT code, 3 runs (170 atoms): 24 to 59 s each on one H100.", "HSE06 in our DFT code: both charges' relaxations, the points of both curves, and the searches for lower electronic states (170 atoms): 196 s on one H100.", "HSE06 relaxation of the perfect supercell, and band edges in the primitive cell, in our DFT code (170 atoms): 19 s on one H200.", "HSE06 electron–phonon couplings with the band edges in our DFT code (170 atoms): 172 s on one H100.", "DD-r²SCAN in our DFT code: both charges' relaxations, the points of both curves, and the searches for lower electronic states (170 atoms): 262 s on one H100.", "DD-r²SCAN relaxation of the perfect supercell, and band edges in the primitive cell, in our DFT code (170 atoms): 17 s on one H200.", "HISS in our DFT code: both charges' relaxations, the points of both curves, and the searches for lower electronic states (170 atoms): 279 s on one H100.", "HISS relaxation of the perfect supercell, and band edges in the primitive cell, in our DFT code (170 atoms): 51 s on one H200.", "r²SCAN in our DFT code: both charges' relaxations, the points of both curves, and the searches for lower electronic states (170 atoms): 1,014 s on 32 vCPUs (AMD EPYC 9755).", "r²SCAN relaxation of the perfect supercell, and band edges in the primitive cell, in our DFT code (170 atoms): 20 s on 32 vCPUs (AMD EPYC)."]}